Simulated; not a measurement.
{"material": "amorphous SiO₂/largely crystalline HfO₂ with an oxide layer of 75% Tc and 25% Nb", "family": "dipole layers between amorphous silica and largely crystalline hafnia", "design": {"dopant": "Nb", "codopant": "Tc", "share": 75}, "added_cations_1e14_per_cm2": {"Nb": 1.81, "Tc": 5.44}, "method": "Learned potentials made this structure. NEP89 quenched the two films, and PET-MAD relaxed them, and then, with every mass set to 25 u, melted the middle of the stack at 5000 K, held it at 3200 K for 4.5 ps, cooled it to 1400 K in 9 ps and then to 100 K, and relaxed it. r²SCAN at 500 eV (PAW, Γ point, dipole correction) then relaxed it for up to 12 steps, towards 0.12 eV/Å. Atoms tagged 0 stayed where the potentials put them, and those tagged 2 moved as one body. The undoped stacks' and crystalline oxides' values were calculated beforehand in the DFT code, with the same PAW files. A threshold shift is the vacuum step of a blank, which is the same stack with a layer of HfO₂, less this stack's. In trials with Tc alone, no chain of bonds joined the silica to the hafnia in 8 of 11 cells. The shift of such a cell is that of two separate faces with the oxide between them, and not of a bonded gate stack.", "check_against_measurements": "This method missed its check: for six elements, differences between mean shifts were 0.32 V off, where 0.25 was allowed and predicting no change gives 0.44. That supports a large change's direction, and not its size. The other quantities are unchecked. No measured shift was compared for Nb. No measured shift was compared for Tc.", "limits": "There is no silicon channel, gate metal or fixed charge, and the layer was put at the interface by hand. The potentials have no explicit long-range electrostatics. PET-MAD's energies favour large dipoles more than r²SCAN's do, so it probably exaggerates differences between layers. The slab's free faces can set its gap. The melt's height is fixed by an assumed volume for each oxide, which the added thickness mostly repeats.", "note": "This is one small glass. Its step scatters from glass to glass by 0.6 to 1.2 V, depending on the layer, so only the mean of many is a prediction. A state's shares are as the DFT code divides it among the atoms, and another division would give other shares.", "zero_of_the_shifts": "The blank only adds HfO₂ to HfO₂, which should shift nothing, yet its vacuum step lies 0.26 ± 0.05 V from that of the stack with no layer, for an unknown cause. So the zero of these shifts is unsure by about that much, and those from the blank were mostly more negative than the measured ones.", "r2SCAN": {"vacuum_step_hafnia_less_silica_eV": -0.979, "slab_gap_eV": 1.564, "highest_filled_state_shares": {"Si": 0.0, "O": 0.93, "Hf": 0.07, "Tc": 0.0, "Nb": 0.0}, "lowest_empty_state_shares": {"Si": 0.0, "O": 0.46, "Hf": 0.03, "Tc": 0.51, "Nb": 0.0}, "threshold_shift_V": -0.874, "largest_force_left_eV_per_angstrom": 0.09, "dopants": {"Nb": {"effective_coordination_number": 4.32, "oxygen_bond_angstrom": 1.898, "share_of_its_oxygens_on_Si": 0.11, "share_of_its_oxygens_on_Hf": 0.56}, "Tc": {"effective_coordination_number": 4.1, "oxygen_bond_angstrom": 1.732, "share_of_its_oxygens_on_Si": 0.04, "share_of_its_oxygens_on_Hf": 0.42}}, "Si_O_Si_bridges": 47, "oxygens_on_one_Si": 2, "O_O_bonds": 0}, "structure_from_the_learned_potentials": {"cell_angstrom": [10.5, 10.5, 32.0], "elements": "Si Si Si O O O O O Si O O O O O O O O O Si O Si O O O Si O O O O O Si O Si O O Si Si O Si Si Si O O O Si O O O Si O O Si O Si Si O O O O O O O O Si O O O Si Si O Si Si Hf O O Hf Hf O Hf O O O O O O Hf O Hf O Hf Hf O O Hf Hf O O O O Hf O O Hf O O O O Hf Hf Hf O Hf O O O O O Hf O O O O O Hf O Hf Hf O Hf O O O Hf O Hf O O O O O Hf O O O O O O O O Tc O Tc O O O O O O O O O O Tc O Tc Nb Nb O O Tc O O O O O O O Tc", "tags": "1010001100100101101101001010101101011000111101100110110100011001010110001221222122211212222212121222111211211122111121211121212211112222212111211111111111111111111111111111111111", "positions_angstrom": [[5.324, 8.488, 11.448], [5.356, 6.507, 6.003], [5.615, 1.48, 9.328], [4.18, 5.397, 5.842], [1.628, 4.806, 5.771], [1.114, 8.47, 7.937], [4.625, 1.898, 10.549], [5.96, 0.982, 12.564], [8.049, 5.33, 6.215], [6.78, 2.412, 8.668], [0.39, 1.516, 12.724], [6.089, 2.103, 6.151], [2.906, 4.525, 8.066], [3.134, 1.364, 12.618], [0.042, 10.028, 6.139], [6.623, 3.848, 14.366], [4.94, 7.152, 12.312], [6.75, 5.894, 5.41], [2.866, 5.614, 9.265], [6.767, 9.0, 11.957], [1.043, 8.726, 6.345], [5.48, 8.017, 9.91], [2.514, 9.02, 5.786], [9.442, 9.755, 8.471], [0.57, 1.84, 9.613], [4.476, 9.098, 7.689], [2.74, 7.685, 11.311], [7.927, 3.803, 6.723], [1.654, 9.73, 12.667], [8.487, 1.21, 6.92], [0.368, 4.655, 10.405], [1.604, 0.938, 10.493], [0.017, 8.71, 9.095], [0.364, 4.672, 12.028], [3.513, 2.834, 6.129], [1.7, 0.758, 12.13], [9.442, 1.673, 12.007], [0.571, 7.324, 5.685], [4.574, 1.642, 6.503], [4.758, 7.742, 8.523], [4.491, 0.918, 11.851], [9.64, 1.882, 10.411], [6.581, 0.35, 10.084], [8.643, 2.886, 12.742], [0.358, 5.767, 6.124], [1.071, 3.359, 9.754], [0.612, 9.021, 10.531], [5.62, 6.753, 7.586], [9.351, 6.058, 8.649], [1.402, 5.818, 9.953], [9.365, 4.921, 9.821], [4.083, 9.208, 6.108], [3.847, 5.364, 10.564], [1.078, 5.747, 13.026], [9.804, 0.37, 7.342], [9.568, 7.44, 9.396], [4.896, 7.964, 5.384], [0.142, 5.61, 7.744], [4.504, 1.344, 8.107], [8.52, 0.356, 12.105], [2.706, 5.649, 12.941], [0.369, 1.413, 8.047], [4.37, 0.25, 5.685], [3.598, 6.388, 11.816], [9.456, 5.36, 5.388], [0.586, 7.258, 12.641], [3.315, 7.041, 8.69], [1.382, 8.398, 11.8], [7.008, 0.071, 11.662], [8.207, 6.273, 7.535], [3.06, 4.377, 6.443], [7.349, 2.369, 7.132], [4.451, 4.745, 22.406], [9.868, 5.152, 26.56], [6.372, 7.959, 26.615], [9.737, 2.24, 21.204], [1.122, 9.11, 26.184], [9.87, 10.402, 26.561], [8.119, 3.859, 26.189], [9.874, 0.994, 22.947], [1.12, 7.64, 24.794], [1.119, 5.116, 24.602], [2.869, 5.152, 26.555], [6.283, 2.13, 19.155], [9.723, 1.979, 19.006], [2.87, 1.276, 25.085], [6.12, 7.426, 19.793], [8.122, 9.109, 26.188], [6.367, 2.709, 26.616], [6.369, 1.273, 25.091], [1.12, 3.86, 26.184], [8.118, 2.388, 24.802], [4.696, 3.221, 21.012], [2.871, 6.526, 25.086], [8.261, 10.118, 22.505], [4.628, 10.365, 24.603], [6.305, 6.266, 22.814], [2.871, 7.962, 26.611], [4.626, 5.116, 24.604], [4.62, 3.86, 26.186], [4.704, 0.683, 21.008], [2.634, 3.597, 22.362], [1.161, 10.198, 22.41], [8.121, 7.639, 24.8], [0.266, 3.958, 20.6], [4.166, 5.797, 20.81], [8.119, 5.113, 24.605], [9.91, 7.374, 21.211], [8.048, 4.724, 22.528], [3.074, 2.038, 20.985], [4.623, 7.64, 24.797], [9.868, 1.274, 25.088], [9.874, 6.214, 22.934], [8.033, 3.397, 20.979], [4.335, 9.809, 11.507], [9.404, 3.687, 15.284], [8.119, 10.364, 24.606], [2.949, 7.325, 21.091], [6.37, 5.15, 26.563], [9.805, 3.599, 22.844], [6.577, 8.969, 22.701], [0.476, 4.564, 17.575], [1.118, 10.365, 24.602], [0.808, 8.014, 18.481], [9.873, 7.962, 26.612], [4.632, 9.944, 22.562], [4.624, 9.11, 26.186], [1.118, 2.389, 24.794], [0.994, 4.747, 22.583], [1.068, 8.612, 20.495], [8.062, 6.218, 21.144], [2.926, 0.964, 22.899], [6.372, 6.524, 25.089], [4.621, 2.39, 24.796], [9.869, 6.525, 25.087], [6.371, 10.4, 26.564], [2.872, 10.402, 26.554], [6.314, 3.711, 22.789], [2.868, 2.712, 26.61], [3.04, 1.006, 18.974], [6.396, 2.17, 21.312], [10.244, 1.155, 16.384], [9.87, 2.712, 26.613], [10.108, 9.705, 18.38], [7.785, 1.327, 14.816], [6.21, 4.87, 18.483], [0.304, 7.183, 16.621], [10.01, 8.976, 22.562], [2.555, 3.585, 19.454], [7.351, 7.526, 16.146], [1.104, 1.188, 21.015], [6.646, 7.532, 21.344], [7.483, 8.199, 17.678], [2.758, 8.974, 22.443], [7.956, 8.625, 15.026], [8.153, 0.878, 20.987], [2.233, 9.355, 17.347], [4.661, 3.101, 17.062], [3.797, 8.808, 19.5], [4.91, 10.203, 17.34], [5.741, 7.188, 15.798], [7.839, 0.486, 17.503], [9.463, 0.735, 17.811], [2.855, 6.195, 22.99], [8.028, 2.949, 14.501], [10.228, 5.528, 16.154], [1.339, 4.876, 19.303], [8.363, 5.97, 16.1], [2.239, 6.6, 18.915], [6.129, 3.307, 17.861], [7.44, 3.096, 16.746], [10.011, 6.792, 19.247], [4.801, 8.073, 21.71], [6.414, 0.951, 22.98], [0.68, 5.41, 14.537], [8.155, 8.6, 20.966], [1.212, 6.094, 21.096], [3.545, 10.003, 18.287]]}, "structure_after_r2SCAN": {"cell_angstrom": [10.5, 10.5, 32.0], "elements": "Si Si Si O O O O O Si O O O O O O O O O Si O Si O O O Si O O O O O Si O Si O O Si Si O Si Si Si O O O Si O O O Si O O Si O Si Si O O O O O O O O Si O O O Si Si O Si Si Hf O O Hf Hf O Hf O O O O O O Hf O Hf O Hf Hf O O Hf Hf O O O O Hf O O Hf O O O O Hf Hf Hf O Hf O O O O O Hf O O O O O Hf O Hf Hf O Hf O O O Hf O Hf O O O O O Hf O O O O O O O O Tc O Tc O O O O O O O O O O Tc O Tc Nb Nb O O Tc O O O O O O O Tc", "tags": "1010001100100101101101001010101101011000111101100110110100011001010110001221222122211212222212121222111211211122111121211121212211112222212111211111111111111111111111111111111111", "positions_angstrom": [[5.289, 8.486, 11.454], [5.356, 6.507, 6.003], [5.612, 1.482, 9.327], [4.18, 5.397, 5.842], [1.628, 4.806, 5.771], [1.114, 8.47, 7.937], [4.619, 1.905, 10.542], [5.929, 0.979, 12.552], [8.049, 5.33, 6.215], [6.78, 2.412, 8.668], [0.349, 1.548, 12.719], [6.089, 2.103, 6.151], [2.906, 4.525, 8.066], [3.106, 1.374, 12.602], [0.042, 10.028, 6.139], [6.455, 3.913, 14.203], [4.892, 7.16, 12.325], [6.75, 5.894, 5.41], [2.854, 5.616, 9.272], [6.731, 9.0, 11.962], [1.043, 8.726, 6.345], [5.463, 8.012, 9.918], [2.514, 9.02, 5.786], [9.442, 9.755, 8.471], [0.539, 1.849, 9.619], [4.476, 9.098, 7.689], [2.693, 7.696, 11.333], [7.927, 3.803, 6.723], [1.605, 9.757, 12.679], [8.487, 1.21, 6.92], [0.354, 4.671, 10.422], [1.57, 0.943, 10.497], [0.017, 8.71, 9.095], [0.335, 4.701, 12.043], [3.513, 2.834, 6.129], [1.662, 0.782, 12.136], [9.397, 1.686, 12.007], [0.571, 7.324, 5.685], [4.574, 1.642, 6.503], [4.758, 7.742, 8.523], [4.46, 0.919, 11.839], [9.604, 1.89, 10.409], [6.568, 0.346, 10.079], [8.56, 2.89, 12.729], [0.358, 5.767, 6.124], [1.044, 3.365, 9.773], [0.594, 9.028, 10.533], [5.62, 6.753, 7.586], [9.351, 6.058, 8.649], [1.386, 5.825, 9.945], [9.354, 4.929, 9.823], [4.083, 9.208, 6.108], [3.804, 5.374, 10.594], [1.012, 5.776, 13.07], [9.804, 0.37, 7.342], [9.567, 7.442, 9.389], [4.896, 7.964, 5.384], [0.142, 5.61, 7.744], [4.504, 1.344, 8.107], [8.492, 0.357, 12.107], [2.642, 5.68, 12.982], [0.369, 1.413, 8.047], [4.37, 0.25, 5.685], [3.541, 6.398, 11.846], [9.456, 5.36, 5.388], [0.536, 7.287, 12.661], [3.315, 7.041, 8.69], [1.34, 8.419, 11.82], [6.981, 0.066, 11.663], [8.207, 6.273, 7.535], [3.06, 4.377, 6.443], [7.349, 2.369, 7.132], [4.187, 4.646, 22.469], [9.604, 5.027, 26.62], [6.107, 7.834, 26.676], [9.482, 2.168, 21.258], [0.857, 8.985, 26.245], [9.606, 10.277, 26.622], [7.854, 3.735, 26.249], [9.608, 0.886, 22.992], [0.856, 7.515, 24.854], [0.854, 4.991, 24.662], [2.604, 5.028, 26.616], [6.088, 2.2, 19.148], [9.489, 1.972, 19.058], [2.606, 1.152, 25.146], [5.904, 7.352, 19.868], [7.857, 8.984, 26.249], [6.102, 2.585, 26.677], [6.104, 1.148, 25.151], [0.855, 3.735, 26.244], [7.853, 2.264, 24.863], [4.42, 3.142, 21.063], [2.606, 6.401, 25.146], [7.994, 10.055, 22.565], [4.364, 10.241, 24.664], [6.024, 6.159, 22.859], [2.606, 7.838, 26.672], [4.361, 4.992, 24.664], [4.356, 3.735, 26.246], [4.46, 0.601, 21.038], [2.356, 3.506, 22.412], [0.889, 10.084, 22.436], [7.856, 7.514, 24.86], [-0.053, 3.958, 20.674], [3.94, 5.725, 20.88], [7.854, 4.988, 24.666], [9.628, 7.304, 21.291], [7.8, 4.63, 22.586], [2.808, 1.961, 21.033], [4.358, 7.516, 24.858], [9.603, 1.149, 25.149], [9.599, 6.104, 22.99], [7.784, 3.334, 21.036], [4.305, 9.811, 11.494], [9.177, 3.795, 15.258], [7.854, 10.239, 24.666], [2.706, 7.221, 21.149], [6.105, 5.025, 26.623], [9.553, 3.489, 22.918], [6.324, 8.854, 22.829], [0.225, 4.603, 17.598], [0.854, 10.24, 24.662], [0.564, 8.017, 18.573], [9.608, 7.837, 26.672], [4.363, 9.896, 22.619], [4.359, 8.985, 26.247], [0.853, 2.264, 24.855], [0.726, 4.666, 22.641], [0.747, 8.624, 20.581], [7.789, 6.158, 21.209], [2.683, 0.856, 22.934], [6.107, 6.399, 25.15], [4.356, 2.266, 24.857], [9.604, 6.4, 25.148], [6.106, 10.275, 26.625], [2.607, 10.278, 26.615], [6.058, 3.61, 22.832], [2.603, 2.587, 26.67], [2.79, 0.966, 19.032], [6.137, 2.108, 21.33], [10.054, 1.265, 16.409], [9.606, 2.587, 26.674], [9.928, 9.744, 18.347], [7.582, 1.412, 14.816], [5.864, 4.912, 18.399], [0.12, 7.242, 16.675], [9.728, 8.872, 22.655], [2.234, 3.577, 19.544], [7.136, 7.602, 16.325], [0.839, 1.13, 21.079], [6.378, 7.478, 21.449], [7.357, 8.262, 17.853], [2.509, 8.883, 22.482], [7.641, 8.718, 15.172], [7.899, 0.812, 21.035], [2.056, 9.289, 17.418], [4.38, 3.024, 17.066], [3.498, 8.775, 19.636], [4.725, 10.129, 17.486], [5.513, 7.233, 16.083], [7.646, 0.541, 17.468], [9.263, 0.779, 17.806], [2.601, 6.09, 23.041], [7.845, 3.018, 14.451], [10.052, 5.602, 16.175], [1.023, 4.864, 19.365], [8.18, 6.079, 16.16], [1.977, 6.588, 19.031], [5.852, 3.333, 17.82], [7.14, 3.188, 16.661], [9.765, 6.776, 19.304], [4.568, 7.999, 21.78], [6.145, 0.853, 23.013], [0.556, 5.465, 14.575], [7.866, 8.557, 21.021], [0.933, 6.066, 21.177], [3.331, 9.951, 18.388]]}, "run_times": ["melt and quench of 2 cells with the learned potential PET-MAD, 64 runs (178 atoms): 2,289 to 5,426 s each on 4 vCPUs (AMD EPYC, Intel Xeon).", "r²SCAN relaxation, 127 runs (178 atoms): 216 to 880 s each on 16 vCPUs (AMD EPYC, Intel Xeon).", "HSE06 single point, 4 runs (178 atoms): 954 to 1,669 s each on 16 vCPUs (AMD EPYC, Intel Xeon)."]}